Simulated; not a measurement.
{"material": "amorphous Si₀.₈Ga₀.₂O₁.₃₈N₀.₃₅ on 4H-SiC", "family": "amorphous insulators on GaN and silicon carbide", "design": {"channel": "4H-SiC", "host": "Si", "guest": "Ga", "share": 0.2, "nitrogen": 0.2}, "what": "one periodic stack of amorphous Si₀.₈Ga₀.₂O₁.₃₈N₀.₃₅ and 4H-SiC(0001), with two interfaces", "formula": "Ga8C120H24N16O64Si152", "method": "Quenched from the melt with the learned potential PET-MAD, and partly relaxed in r²SCAN with the channel's inner planes held. The barriers use this stack's line-up, HSE06 edges for the channel, and dielectric-dependent PBE0 edges for the vibrating glass. The channel is two mirrored halves, whose backs are capped with hydrogen and face each other across a gap.", "check_against_measurements": {"summary": "Barriers for holes were compared with 18 photoemission values from three groups, mostly of simple oxides on GaN. A change of insulator within one group's values was 0.63 eV off, against 1.03 eV for predicting no change, but among the metal oxides alone it was hardly better than predicting no change. Barriers for electrons failed the same check (1.6 eV off, no better than no change), and oxynitrides, the interface's own dipole and the other properties are unchecked.", "properties": {"barrier for holes": {"bar": "missed, with an error in a change of 0.63 eV, where 0.5 was allowed and predicting no change gives 1.03", "least_change_taken_as_resolved": "0.65 eV"}}, "failed": {"barrier for electrons": "an error in a change of 1.63 eV, against a bar of 0.50 and 1.60 for predicting no change"}}, "known_limit": "Against 12 measured cases on GaN and SiC, ten of this method's conduction edges were within about 0.8 eV, as often high as low. MgO's was about 3 eV too low, and that of an oxide of Al and Ti 1.5 eV too high. So a change in the barrier for electrons between insulators was no better than predicting none.", "caveats": ["By our own rule, a cell is partly crystallised if its cations' strongest Bragg peak is over half a perfect crystal's. Glassy ones have 0.15 to 0.4 of it, and some lie between.", "The hybrid's gaps of these glasses can miss those of real films by about 2 eV either way. Silica's is 9.9 eV against a measured 8.9 (Afanas'ev and Stesmans, 2000), and MgO's barriers on GaN are 2.3 eV for holes and 0.1 for electrons, against a measured 1.2 and 2.8 (Supardan and colleagues, 2019)."], "against_photoemission": "This very pair wasn't compared. In the check's SiO₂ on 4H-SiC, the insulator's conduction edge over the channel's valence edge is 0.13 eV above one group's measured value, and the barrier for holes is 0.88 eV above one group's measured value. Nitrogen moves the valence edge, and this design may miss by another amount.", "quench_ps": 13.8, "partly_crystallised": false, "strongest_bragg_peak_of_the_cations": 0.196, "barriers_ev": {"electrons": 1.485, "holes": 2.169}, "r2scan_gap_at_one_k_point_ev": 1.527, "largest_force_left_ev_angstrom": 0.129, "structure_from_learned_potential": {"lattice_angstrom": [[9.228, 5.328, 0.0], [-9.228, 5.328, 0.0], [0.0, 0.0, 46.067]], "sites_fractional": [["Si", 0.0072, 0.5017, 0.5971], ["Si", 0.1602, 0.8269, 0.5951], ["Si", 0.0001, 0.9998, 0.594], ["Si", 0.1727, 0.3342, 0.5965], ["Si", 0.3355, 0.6711, 0.5927], ["Si", 0.3261, 0.159, 0.5966], ["Si", 0.5008, 0.5029, 0.5979], ["Si", 0.666, 0.8334, 0.5925], ["Si", 0.5025, 0.001, 0.5914], ["Si", 0.6649, 0.3294, 0.5958], ["Si", 0.8306, 0.6705, 0.5941], ["Si", 0.8345, 0.1667, 0.5924], ["C", 0.1661, 0.6664, 0.5808], ["C", 0.3316, 0.9965, 0.5821], ["C", 0.1675, 0.1666, 0.5812], ["C", 0.3363, 0.5024, 0.5819], ["C", 0.5019, 0.8364, 0.579], ["C", 0.4967, 0.3309, 0.5844], ["C", 0.6633, 0.6645, 0.5802], ["C", 0.8346, 0.9999, 0.5807], ["C", 0.667, 0.1681, 0.5796], ["C", 0.8345, 0.4999, 0.584], ["C", 0.9989, 0.8331, 0.5802], ["C", 0.0037, 0.3346, 0.5822], ["Si", 0.1658, 0.6662, 0.5401], ["Si", 0.3324, 0.9993, 0.5403], ["Si", 0.1672, 0.1672, 0.5404], ["Si", 0.3342, 0.5, 0.5407], ["Si", 0.5003, 0.8337, 0.5389], ["Si", 0.4991, 0.3331, 0.5414], ["Si", 0.6654, 0.6658, 0.5399], ["Si", 0.8341, 0.9999, 0.5397], ["Si", 0.6666, 0.1671, 0.5392], ["Si", 0.8337, 0.4999, 0.5412], ["Si", 0.9997, 0.8332, 0.5399], ["Si", 0.0014, 0.3344, 0.5407], ["C", 0.1667, 0.5, 0.5267], ["C", 0.3333, 0.8333, 0.5267], ["C", 0.1667, 1.0, 0.5267], ["C", 0.3333, 0.3333, 0.5267], ["C", 0.5, 0.6667, 0.5267], ["C", 0.5, 0.1667, 0.5267], ["C", 0.6667, 0.5, 0.5267], ["C", 0.8333, 0.8333, 0.5267], ["C", 0.6667, 1.0, 0.5267], ["C", 0.8333, 0.3333, 0.5267], ["C", 0.0, 0.6667, 0.5267], ["C", 0.0, 0.1667, 0.5267], ["Si", 0.1667, 0.5, 0.4856], ["Si", 0.3333, 0.8333, 0.4856], ["Si", 0.1667, 1.0, 0.4856], ["Si", 0.3333, 0.3333, 0.4856], ["Si", 0.5, 0.6667, 0.4856], ["Si", 0.5, 0.1667, 0.4856], ["Si", 0.6667, 0.5, 0.4856], ["Si", 0.8333, 0.8333, 0.4856], ["Si", 0.6667, 1.0, 0.4856], ["Si", 0.8333, 0.3333, 0.4856], ["Si", 0.0, 0.6667, 0.4856], ["Si", 0.0, 0.1667, 0.4856], ["C", 0.1667, 0.6667, 0.4719], ["C", 0.3333, 0.0, 0.4719], ["C", 0.1667, 0.1667, 0.4719], ["C", 0.3333, 0.5, 0.4719], ["C", 0.5, 0.8333, 0.4719], ["C", 0.5, 0.3333, 0.4719], ["C", 0.6667, 0.6667, 0.4719], ["C", 0.8333, 0.0, 0.4719], ["C", 0.6667, 0.1667, 0.4719], ["C", 0.8333, 0.5, 0.4719], ["C", 0.0, 0.8333, 0.4719], ["C", 0.0, 0.3333, 0.4719], ["Si", 0.1667, 0.6667, 0.4309], ["Si", 0.3333, 0.0, 0.4309], ["Si", 0.1667, 0.1667, 0.4309], ["Si", 0.3333, 0.5, 0.4309], ["Si", 0.5, 0.8333, 0.4309], ["Si", 0.5, 0.3333, 0.4309], ["Si", 0.6667, 0.6667, 0.4309], ["Si", 0.8333, 0.0, 0.4309], ["Si", 0.6667, 0.1667, 0.4309], ["Si", 0.8333, 0.5, 0.4309], ["Si", 0.0, 0.8333, 0.4309], ["Si", 0.0, 0.3333, 0.4309], ["C", 1.0, 0.5, 0.4174], ["C", 0.1667, 0.8333, 0.4174], ["C", 0.0, 0.0, 0.4174], ["C", 0.1667, 0.3333, 0.4174], ["C", 0.3333, 0.6667, 0.4174], ["C", 0.3333, 0.1667, 0.4174], ["C", 0.5, 0.5, 0.4174], ["C", 0.6667, 0.8333, 0.4174], ["C", 0.5, 1.0, 0.4174], ["C", 0.6667, 0.3333, 0.4174], ["C", 0.8333, 0.6667, 0.4174], ["C", 0.8333, 0.1667, 0.4174], ["Si", 1.0, 0.5, 0.3763], ["Si", 0.1667, 0.8333, 0.3763], ["Si", 0.0, 0.0, 0.3763], ["Si", 0.1667, 0.3333, 0.3763], ["Si", 0.3333, 0.6667, 0.3763], ["Si", 0.3333, 0.1667, 0.3763], ["Si", 0.5, 0.5, 0.3763], ["Si", 0.6667, 0.8333, 0.3763], ["Si", 0.5, 1.0, 0.3763], ["Si", 0.6667, 0.3333, 0.3763], ["Si", 0.8333, 0.6667, 0.3763], ["Si", 0.8333, 0.1667, 0.3763], ["C", 0.1667, 0.6667, 0.3626], ["C", 0.3333, 0.0, 0.3626], ["C", 0.1667, 0.1667, 0.3626], ["C", 0.3333, 0.5, 0.3626], ["C", 0.5, 0.8333, 0.3626], ["C", 0.5, 0.3333, 0.3626], ["C", 0.6667, 0.6667, 0.3626], ["C", 0.8333, 0.0, 0.3626], ["C", 0.6667, 0.1667, 0.3626], ["C", 0.8333, 0.5, 0.3626], ["C", 0.0, 0.8333, 0.3626], ["C", 0.0, 0.3333, 0.3626], ["H", 0.1667, 0.6667, 0.3393], ["H", 0.3333, 0.0, 0.3393], ["H", 0.1667, 0.1667, 0.3393], ["H", 0.3333, 0.5, 0.3393], ["H", 0.5, 0.8333, 0.3393], ["H", 0.5, 0.3333, 0.3393], ["H", 0.6667, 0.6667, 0.3393], ["H", 0.8333, 0.0, 0.3393], ["H", 0.6667, 0.1667, 0.3393], ["H", 0.8333, 0.5, 0.3393], ["H", 0.0, 0.8333, 0.3393], ["H", 0.0, 0.3333, 0.3393], ["Si", 0.0009, 0.5018, 0.9996], ["Si", 0.1666, 0.8357, 0.9994], ["Si", 0.0003, 0.0012, 0.0014], ["Si", 0.1598, 0.3332, 0.0003], ["Si", 0.3305, 0.666, 0.997], ["Si", 0.3322, 0.1783, 0.9981], ["Si", 0.5046, 0.5069, 1.0], ["Si", 0.6697, 0.8312, 0.9984], ["Si", 0.5022, 0.0002, 0.9997], ["Si", 0.6654, 0.332, 0.0001], ["Si", 0.8377, 0.6711, 0.0009], ["Si", 0.8335, 0.1696, 0.001], ["C", 0.1659, 0.6692, 0.0129], ["C", 0.3345, 0.0059, 0.0111], ["C", 0.1651, 0.1693, 0.0137], ["C", 0.3322, 0.4989, 0.0124], ["C", 0.5014, 0.8326, 0.0121], ["C", 0.5012, 0.3373, 0.0129], ["C", 0.6703, 0.6693, 0.0143], ["C", 0.8323, 0.0007, 0.0129], ["C", 0.666, 0.1668, 0.0147], ["C", 0.8329, 0.5008, 0.0126], ["C", 0.0022, 0.8358, 0.0151], ["C", 0.9984, 0.3361, 0.015], ["Si", 0.1666, 0.667, 0.0541], ["Si", 0.3334, 0.0011, 0.0537], ["Si", 0.1667, 0.1674, 0.0547], ["Si", 0.3332, 0.5, 0.0539], ["Si", 0.5004, 0.833, 0.0537], ["Si", 0.4999, 0.3337, 0.0543], ["Si", 0.6673, 0.6673, 0.0549], ["Si", 0.8325, 0.9997, 0.0544], ["Si", 0.6666, 0.1666, 0.055], ["Si", 0.8333, 0.5, 0.0544], ["Si", 0.0005, 0.8335, 0.0552], ["Si", 1.0, 0.3341, 0.0552], ["C", 0.1667, 0.5, 0.0682], ["C", 0.3333, 0.8333, 0.0682], ["C", 0.1667, 1.0, 0.0682], ["C", 0.3333, 0.3333, 0.0682], ["C", 0.5, 0.6667, 0.0682], ["C", 0.5, 0.1667, 0.0682], ["C", 0.6667, 0.5, 0.0682], ["C", 0.8333, 0.8333, 0.0682], ["C", 0.6667, 1.0, 0.0682], ["C", 0.8333, 0.3333, 0.0682], ["C", 0.0, 0.6667, 0.0682], ["C", 0.0, 0.1667, 0.0682], ["Si", 0.1667, 0.5, 0.1093], ["Si", 0.3333, 0.8333, 0.1093], ["Si", 0.1667, 1.0, 0.1093], ["Si", 0.3333, 0.3333, 0.1093], ["Si", 0.5, 0.6667, 0.1093], ["Si", 0.5, 0.1667, 0.1093], ["Si", 0.6667, 0.5, 0.1093], ["Si", 0.8333, 0.8333, 0.1093], ["Si", 0.6667, 1.0, 0.1093], ["Si", 0.8333, 0.3333, 0.1093], ["Si", 0.0, 0.6667, 0.1093], ["Si", 0.0, 0.1667, 0.1093], ["C", 0.1667, 0.6667, 0.123], ["C", 0.3333, 0.0, 0.123], ["C", 0.1667, 0.1667, 0.123], ["C", 0.3333, 0.5, 0.123], ["C", 0.5, 0.8333, 0.123], ["C", 0.5, 0.3333, 0.123], ["C", 0.6667, 0.6667, 0.123], ["C", 0.8333, 0.0, 0.123], ["C", 0.6667, 0.1667, 0.123], ["C", 0.8333, 0.5, 0.123], ["C", 0.0, 0.8333, 0.123], ["C", 0.0, 0.3333, 0.123], ["Si", 0.1667, 0.6667, 0.164], ["Si", 0.3333, 0.0, 0.164], ["Si", 0.1667, 0.1667, 0.164], ["Si", 0.3333, 0.5, 0.164], ["Si", 0.5, 0.8333, 0.164], ["Si", 0.5, 0.3333, 0.164], ["Si", 0.6667, 0.6667, 0.164], ["Si", 0.8333, 0.0, 0.164], ["Si", 0.6667, 0.1667, 0.164], ["Si", 0.8333, 0.5, 0.164], ["Si", 0.0, 0.8333, 0.164], ["Si", 0.0, 0.3333, 0.164], ["C", 1.0, 0.5, 0.1775], ["C", 0.1667, 0.8333, 0.1775], ["C", 0.0, 0.0, 0.1775], ["C", 0.1667, 0.3333, 0.1775], ["C", 0.3333, 0.6667, 0.1775], ["C", 0.3333, 0.1667, 0.1775], ["C", 0.5, 0.5, 0.1775], ["C", 0.6667, 0.8333, 0.1775], ["C", 0.5, 1.0, 0.1775], ["C", 0.6667, 0.3333, 0.1775], ["C", 0.8333, 0.6667, 0.1775], ["C", 0.8333, 0.1667, 0.1775], ["Si", 1.0, 0.5, 0.2186], ["Si", 0.1667, 0.8333, 0.2186], ["Si", 0.0, 0.0, 0.2186], ["Si", 0.1667, 0.3333, 0.2186], ["Si", 0.3333, 0.6667, 0.2186], ["Si", 0.3333, 0.1667, 0.2186], ["Si", 0.5, 0.5, 0.2186], ["Si", 0.6667, 0.8333, 0.2186], ["Si", 0.5, 1.0, 0.2186], ["Si", 0.6667, 0.3333, 0.2186], ["Si", 0.8333, 0.6667, 0.2186], ["Si", 0.8333, 0.1667, 0.2186], ["C", 0.1667, 0.6667, 0.2323], ["C", 0.3333, 0.0, 0.2323], ["C", 0.1667, 0.1667, 0.2323], ["C", 0.3333, 0.5, 0.2323], ["C", 0.5, 0.8333, 0.2323], ["C", 0.5, 0.3333, 0.2323], ["C", 0.6667, 0.6667, 0.2323], ["C", 0.8333, 0.0, 0.2323], ["C", 0.6667, 0.1667, 0.2323], ["C", 0.8333, 0.5, 0.2323], ["C", 0.0, 0.8333, 0.2323], ["C", 0.0, 0.3333, 0.2323], ["H", 0.1667, 0.6667, 0.2555], ["H", 0.3333, 0.0, 0.2555], ["H", 0.1667, 0.1667, 0.2555], ["H", 0.3333, 0.5, 0.2555], ["H", 0.5, 0.8333, 0.2555], ["H", 0.5, 0.3333, 0.2555], ["H", 0.6667, 0.6667, 0.2555], ["H", 0.8333, 0.0, 0.2555], ["H", 0.6667, 0.1667, 0.2555], ["H", 0.8333, 0.5, 0.2555], ["H", 0.0, 0.8333, 0.2555], ["H", 0.0, 0.3333, 0.2555], ["Si", 0.8307, 0.369, 0.7504], ["Si", 0.6234, 0.7188, 0.7678], ["Si", 0.3424, 0.6109, 0.9309], ["O", 0.3236, 0.2155, 0.9636], ["O", 0.6922, 0.8881, 0.845], ["Si", 0.1396, 0.978, 0.6448], ["Si", 0.6122, 0.4559, 0.8999], ["O", 0.6766, 0.164, 0.9173], ["Si", 0.4961, 0.112, 0.7521], ["N", 0.9697, 0.0768, 0.8808], ["O", 0.4544, 0.596, 0.6912], ["O", 0.3148, 0.3038, 0.6946], ["O", 0.4257, 0.3936, 0.8152], ["O", 0.473, 0.5724, 0.7707], ["Si", 0.1455, 0.7606, 0.7969], ["O", 0.8616, 0.6939, 0.965], ["O", 0.3569, 0.7121, 0.6274], ["N", 0.6493, 0.8253, 0.6298], ["O", 0.6941, 0.1442, 0.6779], ["O", 0.3276, 0.6774, 0.7246], ["O", 0.6387, 0.7616, 0.7333], ["Si", 0.117, 0.4909, 0.8869], ["O", 0.2112, 0.4082, 0.7939], ["O", 0.007, 0.5218, 0.8678], ["O", 0.6861, 0.8115, 0.9628], ["O", 0.8147, 0.1612, 0.6276], ["O", 0.292, 0.1183, 0.6319], ["O", 0.4766, 0.8244, 0.6765], ["O", 0.8603, 0.3102, 0.7197], ["O", 0.0504, 0.6031, 0.8148], ["O", 0.9148, 0.7946, 0.7268], ["Si", 0.6742, 0.6882, 0.6448], ["Si", 0.0952, 0.4072, 0.6521], ["N", 0.0432, 0.518, 0.6341], ["Si", 0.9311, 0.5624, 0.8415], ["N", 0.2326, 0.9003, 0.8225], ["Si", 0.8962, 0.7045, 0.7583], ["Si", 0.3144, 0.794, 0.7446], ["O", 0.0306, 0.7928, 0.7806], ["Si", 0.9877, 0.3336, 0.9505], ["O", 0.6615, 0.2443, 0.7571], ["Si", 0.0703, 0.0153, 0.8991], ["O", 0.1467, 0.0881, 0.7293], ["O", 0.0097, 0.9949, 0.6296], ["Ga", 0.3899, 0.4913, 0.8527], ["N", 0.1882, 0.3969, 0.8698], ["Ga", 0.1238, 0.5049, 0.7835], ["N", 0.1805, 0.1826, 0.9128], ["O", 0.3378, 0.3143, 0.7572], ["O", 0.4821, 0.3267, 0.9188], ["Ga", 0.9717, 0.9785, 0.7114], ["O", 0.8115, 0.6885, 0.6288], ["O", 0.5111, 0.6977, 0.9198], ["Ga", 0.8415, 0.592, 0.7068], ["Ga", 0.5701, 0.3699, 0.8374], ["Ga", 0.8023, 0.0459, 0.8641], ["N", 0.3172, 0.6631, 0.9619], ["Si", 0.3612, 0.4189, 0.7848], ["O", 0.2265, 0.5044, 0.675], ["Si", 0.0005, 0.8431, 0.9528], ["O", 0.6598, 0.3083, 0.9644], ["O", 0.5322, 0.0017, 0.6302], ["N", 0.8309, 0.1865, 0.9631], ["O", 0.4177, 0.0855, 0.784], ["O", 0.7232, 0.747, 0.6779], ["Ga", 0.2407, 0.9836, 0.7115], ["Si", 0.6811, 0.1615, 0.644], ["Si", 0.3311, 0.2986, 0.9331], ["O", 0.6464, 0.5271, 0.7092], ["O", 0.5292, 0.5288, 0.9647], ["Si", 0.0929, 0.2513, 0.8925], ["O", 0.7596, 0.6963, 0.7754], ["Si", 0.7904, 0.2864, 0.8955], ["O", 0.8611, 0.0578, 0.7059], ["O", 0.1168, 0.3142, 0.9651], ["O", 0.9699, 0.7318, 0.8504], ["Si", 0.6674, 0.167, 0.9523], ["O", 0.7407, 0.4084, 0.894], ["N", 0.8718, 0.5451, 0.7445], ["O", 0.4306, 0.6634, 0.8346], ["O", 0.1924, 0.8227, 0.7303], ["O", 0.1162, 0.9688, 0.6798], ["N", 0.5191, 0.524, 0.6357], ["O", 0.789, 0.2083, 0.8655], ["O", 0.0006, 0.9851, 0.966], ["Si", 0.6132, 0.6577, 0.7053], ["O", 0.2128, 0.72, 0.678], ["Si", 0.3141, 0.238, 0.726], ["O", 0.4843, 0.1723, 0.8381], ["Si", 0.3329, 0.6688, 0.6896], ["O", 0.972, 0.2884, 0.6724], ["N", 0.2421, 0.7091, 0.7768], ["Si", 0.4216, 0.0364, 0.8171], ["O", 0.3126, 0.4409, 0.9279], ["O", 0.2385, 0.6243, 0.905], ["N", 0.1354, 0.8219, 0.6324], ["O", 0.1686, 0.9864, 0.8746], ["O", 0.4701, 0.9478, 0.7453], ["Ga", 0.357, 0.4232, 0.663], ["Si", 0.8496, 0.196, 0.6959], ["O", 0.4968, 0.9394, 0.8218], ["Si", 0.6129, 0.6664, 0.9418], ["N", 0.4121, 0.1486, 0.7242], ["Si", 0.5055, 0.8354, 0.6428], ["O", 0.9941, 0.4794, 0.9636], ["O", 0.7715, 0.4609, 0.8308], ["O", 0.6169, 0.8298, 0.7906], ["O", 0.1446, 0.841, 0.9637], ["N", 0.5422, 0.4685, 0.8677], ["O", 0.6896, 0.6071, 0.9188], ["N", 0.1858, 0.343, 0.6329], ["N", 0.9865, 0.34, 0.9106], ["O", 0.9414, 0.3712, 0.7743], ["Si", 0.1251, 0.8729, 0.8499], ["O", 0.6558, 0.2889, 0.6313], ["Si", 0.5528, 0.8221, 0.8236], ["Si", 0.08, 0.6713, 0.6557], ["O", 0.5287, 0.0205, 0.9642], ["O", 0.9989, 0.8677, 0.9179], ["O", 0.9326, 0.6226, 0.6734]]}, "structure_after_r2scan": {"lattice_angstrom": [[9.228, 5.328, 0.0], [-9.228, 5.328, 0.0], [0.0, 0.0, 46.067]], "sites_fractional": [["Si", 0.0067, 0.5003, 0.5972], ["Si", 0.16, 0.8253, 0.5952], ["Si", 0.0002, 0.9986, 0.5942], ["Si", 0.172, 0.3328, 0.5967], ["Si", 0.3351, 0.6697, 0.593], ["Si", 0.3257, 0.1572, 0.5968], ["Si", 0.5004, 0.5011, 0.5982], ["Si", 0.666, 0.8323, 0.593], ["Si", 0.5021, 0.9995, 0.5916], ["Si", 0.6648, 0.3279, 0.5961], ["Si", 0.8302, 0.669, 0.5943], ["Si", 0.8347, 0.1659, 0.5926], ["C", 0.1659, 0.6649, 0.5809], ["C", 0.3317, 0.9954, 0.5822], ["C", 0.1674, 0.1655, 0.5813], ["C", 0.3359, 0.5012, 0.582], ["C", 0.5017, 0.8351, 0.5792], ["C", 0.4964, 0.3292, 0.5846], ["C", 0.6634, 0.6638, 0.5804], ["C", 0.8344, 0.9991, 0.5809], ["C", 0.6668, 0.1666, 0.5798], ["C", 0.834, 0.4988, 0.5842], ["C", 0.9986, 0.8317, 0.5804], ["C", 0.0032, 0.3333, 0.5821], ["Si", 0.1659, 0.6662, 0.5402], ["Si", 0.3326, 0.999, 0.5404], ["Si", 0.1671, 0.1669, 0.5405], ["Si", 0.3342, 0.5, 0.5408], ["Si", 0.5003, 0.8335, 0.539], ["Si", 0.4987, 0.3326, 0.5415], ["Si", 0.6653, 0.6655, 0.54], ["Si", 0.834, 0.9996, 0.5399], ["Si", 0.6665, 0.1669, 0.5394], ["Si", 0.8336, 0.4996, 0.5413], ["Si", 0.9996, 0.8329, 0.54], ["Si", 0.0014, 0.334, 0.5407], ["C", 0.1667, 0.5, 0.5267], ["C", 0.3333, 0.8333, 0.5267], ["C", 0.1667, 1.0, 0.5267], ["C", 0.3333, 0.3333, 0.5267], ["C", 0.5, 0.6667, 0.5267], ["C", 0.5, 0.1667, 0.5267], ["C", 0.6667, 0.5, 0.5267], ["C", 0.8333, 0.8333, 0.5267], ["C", 0.6667, 1.0, 0.5267], ["C", 0.8333, 0.3333, 0.5267], ["C", 0.0, 0.6667, 0.5267], ["C", 0.0, 0.1667, 0.5267], ["Si", 0.1667, 0.5, 0.4856], ["Si", 0.3333, 0.8333, 0.4856], ["Si", 0.1667, 1.0, 0.4856], ["Si", 0.3333, 0.3333, 0.4856], ["Si", 0.5, 0.6667, 0.4856], ["Si", 0.5, 0.1667, 0.4856], ["Si", 0.6667, 0.5, 0.4856], ["Si", 0.8333, 0.8333, 0.4856], ["Si", 0.6667, 1.0, 0.4856], ["Si", 0.8333, 0.3333, 0.4856], ["Si", 0.0, 0.6667, 0.4856], ["Si", 0.0, 0.1667, 0.4856], ["C", 0.1667, 0.6667, 0.4719], ["C", 0.3333, 0.0, 0.4719], ["C", 0.1667, 0.1667, 0.4719], ["C", 0.3333, 0.5, 0.4719], ["C", 0.5, 0.8333, 0.4719], ["C", 0.5, 0.3333, 0.4719], ["C", 0.6667, 0.6667, 0.4719], ["C", 0.8333, 0.0, 0.4719], ["C", 0.6667, 0.1667, 0.4719], ["C", 0.8333, 0.5, 0.4719], ["C", 0.0, 0.8333, 0.4719], ["C", 0.0, 0.3333, 0.4719], ["Si", 0.1667, 0.6667, 0.4309], ["Si", 0.3333, 0.0, 0.4309], ["Si", 0.1667, 0.1667, 0.4309], ["Si", 0.3333, 0.5, 0.4309], ["Si", 0.5, 0.8333, 0.4309], ["Si", 0.5, 0.3333, 0.4309], ["Si", 0.6667, 0.6667, 0.4309], ["Si", 0.8333, 0.0, 0.4309], ["Si", 0.6667, 0.1667, 0.4309], ["Si", 0.8333, 0.5, 0.4309], ["Si", 0.0, 0.8333, 0.4309], ["Si", 0.0, 0.3333, 0.4309], ["C", 1.0, 0.5, 0.4174], ["C", 0.1667, 0.8333, 0.4174], ["C", 0.0, 0.0, 0.4174], ["C", 0.1667, 0.3333, 0.4174], ["C", 0.3333, 0.6667, 0.4174], ["C", 0.3333, 0.1667, 0.4174], ["C", 0.5, 0.5, 0.4174], ["C", 0.6667, 0.8333, 0.4174], ["C", 0.5, 1.0, 0.4174], ["C", 0.6667, 0.3333, 0.4174], ["C", 0.8333, 0.6667, 0.4174], ["C", 0.8333, 0.1667, 0.4174], ["Si", 1.0, 0.5, 0.3763], ["Si", 0.1667, 0.8333, 0.3763], ["Si", 0.0, 0.0, 0.3763], ["Si", 0.1667, 0.3333, 0.3763], ["Si", 0.3333, 0.6667, 0.3763], ["Si", 0.3333, 0.1667, 0.3763], ["Si", 0.5, 0.5, 0.3763], ["Si", 0.6667, 0.8333, 0.3763], ["Si", 0.5, 1.0, 0.3763], ["Si", 0.6667, 0.3333, 0.3763], ["Si", 0.8333, 0.6667, 0.3763], ["Si", 0.8333, 0.1667, 0.3763], ["C", 0.1667, 0.6667, 0.3626], ["C", 0.3333, 0.0, 0.3626], ["C", 0.1667, 0.1667, 0.3626], ["C", 0.3333, 0.5, 0.3626], ["C", 0.5, 0.8333, 0.3626], ["C", 0.5, 0.3333, 0.3626], ["C", 0.6667, 0.6667, 0.3626], ["C", 0.8333, 0.0, 0.3626], ["C", 0.6667, 0.1667, 0.3626], ["C", 0.8333, 0.5, 0.3626], ["C", 0.0, 0.8333, 0.3626], ["C", 0.0, 0.3333, 0.3626], ["H", 0.1667, 0.6667, 0.3393], ["H", 0.3333, 0.0, 0.3393], ["H", 0.1667, 0.1667, 0.3393], ["H", 0.3333, 0.5, 0.3393], ["H", 0.5, 0.8333, 0.3393], ["H", 0.5, 0.3333, 0.3393], ["H", 0.6667, 0.6667, 0.3393], ["H", 0.8333, 0.0, 0.3393], ["H", 0.6667, 0.1667, 0.3393], ["H", 0.8333, 0.5, 0.3393], ["H", 0.0, 0.8333, 0.3393], ["H", 0.0, 0.3333, 0.3393], ["Si", 0.0004, 0.5012, 0.9999], ["Si", 0.1661, 0.8353, 0.9997], ["Si", 0.0002, 0.001, 0.0017], ["Si", 0.1596, 0.3327, 0.0006], ["Si", 0.3303, 0.6656, 0.9974], ["Si", 0.3318, 0.1779, 0.9983], ["Si", 0.5039, 0.5063, 0.0003], ["Si", 0.6686, 0.8305, 0.9987], ["Si", 0.5018, 0.0, 0.9999], ["Si", 0.6646, 0.3316, 0.0003], ["Si", 0.8371, 0.6707, 0.0011], ["Si", 0.8331, 0.169, 0.0013], ["C", 0.1657, 0.6689, 0.013], ["C", 0.3344, 0.0057, 0.011], ["C", 0.165, 0.1689, 0.0138], ["C", 0.3319, 0.4986, 0.0126], ["C", 0.5009, 0.8325, 0.0122], ["C", 0.5008, 0.3369, 0.013], ["C", 0.6699, 0.6688, 0.0144], ["C", 0.8322, 0.0004, 0.0129], ["C", 0.6656, 0.1666, 0.0148], ["C", 0.8325, 0.5004, 0.0126], ["C", 0.0018, 0.8355, 0.0153], ["C", 0.9981, 0.3357, 0.0151], ["Si", 0.1663, 0.6669, 0.0541], ["Si", 0.3334, 0.0013, 0.0537], ["Si", 0.1667, 0.1672, 0.0547], ["Si", 0.3328, 0.4995, 0.054], ["Si", 0.5003, 0.8329, 0.0537], ["Si", 0.4999, 0.3338, 0.0543], ["Si", 0.6672, 0.6672, 0.0548], ["Si", 0.8324, 0.9996, 0.0544], ["Si", 0.6665, 0.1664, 0.055], ["Si", 0.8332, 0.5, 0.0543], ["Si", 0.0003, 0.8334, 0.0553], ["Si", 0.9997, 0.3339, 0.0552], ["C", 0.1667, 0.5, 0.0682], ["C", 0.3333, 0.8333, 0.0682], ["C", 0.1667, 1.0, 0.0682], ["C", 0.3333, 0.3333, 0.0682], ["C", 0.5, 0.6667, 0.0682], ["C", 0.5, 0.1667, 0.0682], ["C", 0.6667, 0.5, 0.0682], ["C", 0.8333, 0.8333, 0.0682], ["C", 0.6667, 1.0, 0.0682], ["C", 0.8333, 0.3333, 0.0682], ["C", 0.0, 0.6667, 0.0682], ["C", 0.0, 0.1667, 0.0682], ["Si", 0.1667, 0.5, 0.1093], ["Si", 0.3333, 0.8333, 0.1093], ["Si", 0.1667, 1.0, 0.1093], ["Si", 0.3333, 0.3333, 0.1093], ["Si", 0.5, 0.6667, 0.1093], ["Si", 0.5, 0.1667, 0.1093], ["Si", 0.6667, 0.5, 0.1093], ["Si", 0.8333, 0.8333, 0.1093], ["Si", 0.6667, 1.0, 0.1093], ["Si", 0.8333, 0.3333, 0.1093], ["Si", 0.0, 0.6667, 0.1093], ["Si", 0.0, 0.1667, 0.1093], ["C", 0.1667, 0.6667, 0.123], ["C", 0.3333, 0.0, 0.123], ["C", 0.1667, 0.1667, 0.123], ["C", 0.3333, 0.5, 0.123], ["C", 0.5, 0.8333, 0.123], ["C", 0.5, 0.3333, 0.123], ["C", 0.6667, 0.6667, 0.123], ["C", 0.8333, 0.0, 0.123], ["C", 0.6667, 0.1667, 0.123], ["C", 0.8333, 0.5, 0.123], ["C", 0.0, 0.8333, 0.123], ["C", 0.0, 0.3333, 0.123], ["Si", 0.1667, 0.6667, 0.164], ["Si", 0.3333, 0.0, 0.164], ["Si", 0.1667, 0.1667, 0.164], ["Si", 0.3333, 0.5, 0.164], ["Si", 0.5, 0.8333, 0.164], ["Si", 0.5, 0.3333, 0.164], ["Si", 0.6667, 0.6667, 0.164], ["Si", 0.8333, 0.0, 0.164], ["Si", 0.6667, 0.1667, 0.164], ["Si", 0.8333, 0.5, 0.164], ["Si", 0.0, 0.8333, 0.164], ["Si", 0.0, 0.3333, 0.164], ["C", 1.0, 0.5, 0.1775], ["C", 0.1667, 0.8333, 0.1775], ["C", 0.0, 0.0, 0.1775], ["C", 0.1667, 0.3333, 0.1775], ["C", 0.3333, 0.6667, 0.1775], ["C", 0.3333, 0.1667, 0.1775], ["C", 0.5, 0.5, 0.1775], ["C", 0.6667, 0.8333, 0.1775], ["C", 0.5, 1.0, 0.1775], ["C", 0.6667, 0.3333, 0.1775], ["C", 0.8333, 0.6667, 0.1775], ["C", 0.8333, 0.1667, 0.1775], ["Si", 1.0, 0.5, 0.2186], ["Si", 0.1667, 0.8333, 0.2186], ["Si", 0.0, 0.0, 0.2186], ["Si", 0.1667, 0.3333, 0.2186], ["Si", 0.3333, 0.6667, 0.2186], ["Si", 0.3333, 0.1667, 0.2186], ["Si", 0.5, 0.5, 0.2186], ["Si", 0.6667, 0.8333, 0.2186], ["Si", 0.5, 1.0, 0.2186], ["Si", 0.6667, 0.3333, 0.2186], ["Si", 0.8333, 0.6667, 0.2186], ["Si", 0.8333, 0.1667, 0.2186], ["C", 0.1667, 0.6667, 0.2323], ["C", 0.3333, 0.0, 0.2323], ["C", 0.1667, 0.1667, 0.2323], ["C", 0.3333, 0.5, 0.2323], ["C", 0.5, 0.8333, 0.2323], ["C", 0.5, 0.3333, 0.2323], ["C", 0.6667, 0.6667, 0.2323], ["C", 0.8333, 0.0, 0.2323], ["C", 0.6667, 0.1667, 0.2323], ["C", 0.8333, 0.5, 0.2323], ["C", 0.0, 0.8333, 0.2323], ["C", 0.0, 0.3333, 0.2323], ["H", 0.1667, 0.6667, 0.2555], ["H", 0.3333, 0.0, 0.2555], ["H", 0.1667, 0.1667, 0.2555], ["H", 0.3333, 0.5, 0.2555], ["H", 0.5, 0.8333, 0.2555], ["H", 0.5, 0.3333, 0.2555], ["H", 0.6667, 0.6667, 0.2555], ["H", 0.8333, 0.0, 0.2555], ["H", 0.6667, 0.1667, 0.2555], ["H", 0.8333, 0.5, 0.2555], ["H", 0.0, 0.8333, 0.2555], ["H", 0.0, 0.3333, 0.2555], ["Si", 0.8287, 0.3627, 0.7507], ["Si", 0.6226, 0.7146, 0.7679], ["Si", 0.3408, 0.6091, 0.9312], ["O", 0.3233, 0.2157, 0.9638], ["O", 0.6871, 0.8862, 0.846], ["Si", 0.1391, 0.9755, 0.6449], ["Si", 0.6126, 0.4561, 0.9], ["O", 0.6753, 0.1646, 0.9173], ["Si", 0.4955, 0.1067, 0.7522], ["N", 0.9656, 0.0769, 0.8819], ["O", 0.4541, 0.5955, 0.6915], ["O", 0.3173, 0.3028, 0.6948], ["O", 0.4256, 0.3907, 0.8152], ["O", 0.4715, 0.569, 0.7709], ["Si", 0.1432, 0.7536, 0.7971], ["O", 0.8614, 0.6947, 0.9653], ["O", 0.3561, 0.7112, 0.6278], ["N", 0.6478, 0.8226, 0.6304], ["O", 0.6941, 0.1392, 0.6779], ["O", 0.3244, 0.6725, 0.725], ["O", 0.638, 0.7592, 0.7335], ["Si", 0.1169, 0.491, 0.887], ["O", 0.2093, 0.4008, 0.7936], ["O", 0.0066, 0.5216, 0.8682], ["O", 0.6839, 0.8104, 0.9632], ["O", 0.8157, 0.1618, 0.6278], ["O", 0.2912, 0.1157, 0.6321], ["O", 0.4735, 0.8231, 0.6768], ["O", 0.8571, 0.3012, 0.7203], ["O", 0.0474, 0.5962, 0.8149], ["O", 0.9155, 0.7902, 0.727], ["Si", 0.6739, 0.6859, 0.645], ["Si", 0.0947, 0.4047, 0.6524], ["N", 0.0429, 0.5155, 0.6345], ["Si", 0.9287, 0.5578, 0.8414], ["N", 0.2306, 0.8934, 0.8227], ["Si", 0.8948, 0.6986, 0.7583], ["Si", 0.3141, 0.7898, 0.7452], ["O", 0.0269, 0.7852, 0.7812], ["Si", 0.9869, 0.3327, 0.9509], ["O", 0.6601, 0.2391, 0.758], ["Si", 0.0679, 0.014, 0.899], ["O", 0.1475, 0.085, 0.7291], ["O", 0.0097, 0.993, 0.6299], ["Ga", 0.39, 0.4893, 0.8527], ["N", 0.1875, 0.3964, 0.8702], ["Ga", 0.1226, 0.4987, 0.7832], ["N", 0.1799, 0.1814, 0.9128], ["O", 0.3406, 0.3098, 0.7572], ["O", 0.4827, 0.3275, 0.9191], ["Ga", 0.9735, 0.9734, 0.711], ["O", 0.811, 0.6866, 0.629], ["O", 0.5093, 0.6964, 0.9201], ["Ga", 0.8382, 0.5868, 0.7069], ["Ga", 0.5666, 0.3642, 0.8375], ["Ga", 0.8007, 0.0461, 0.8641], ["N", 0.317, 0.6602, 0.9625], ["Si", 0.3609, 0.4139, 0.7846], ["O", 0.2258, 0.5018, 0.6754], ["Si", 0.0006, 0.843, 0.9529], ["O", 0.6576, 0.3059, 0.9648], ["O", 0.5325, 0.0005, 0.6305], ["N", 0.8299, 0.1868, 0.9634], ["O", 0.4139, 0.0804, 0.7838], ["O", 0.7235, 0.7428, 0.6782], ["Ga", 0.2415, 0.9789, 0.7116], ["Si", 0.6813, 0.16, 0.6441], ["Si", 0.3304, 0.2971, 0.9331], ["O", 0.644, 0.5242, 0.7102], ["O", 0.5284, 0.5286, 0.9649], ["Si", 0.092, 0.2511, 0.8927], ["O", 0.758, 0.6907, 0.7753], ["Si", 0.7905, 0.2872, 0.8957], ["O", 0.8628, 0.0532, 0.7059], ["O", 0.1153, 0.3124, 0.9655], ["O", 0.9664, 0.7265, 0.8502], ["Si", 0.6669, 0.1664, 0.9522], ["O", 0.7426, 0.4105, 0.8947], ["N", 0.8698, 0.5387, 0.7446], ["O", 0.4298, 0.6605, 0.8347], ["O", 0.1927, 0.822, 0.7319], ["O", 0.1157, 0.9641, 0.68], ["N", 0.5189, 0.5222, 0.6361], ["O", 0.7891, 0.2093, 0.8657], ["O", 0.0013, 0.9846, 0.9663], ["Si", 0.6124, 0.6552, 0.7056], ["O", 0.2097, 0.7166, 0.6788], ["Si", 0.3161, 0.2341, 0.7259], ["O", 0.4783, 0.166, 0.8382], ["Si", 0.3312, 0.6663, 0.69], ["O", 0.9729, 0.2868, 0.6732], ["N", 0.2421, 0.7034, 0.7773], ["Si", 0.418, 0.031, 0.8168], ["O", 0.3104, 0.4389, 0.9281], ["O", 0.2366, 0.6234, 0.9056], ["N", 0.1351, 0.8195, 0.6328], ["O", 0.1613, 0.9829, 0.8739], ["O", 0.4706, 0.9427, 0.746], ["Ga", 0.3563, 0.421, 0.6631], ["Si", 0.849, 0.1906, 0.6959], ["O", 0.4947, 0.9355, 0.8212], ["Si", 0.6117, 0.6659, 0.942], ["N", 0.4121, 0.1431, 0.7243], ["Si", 0.5046, 0.8333, 0.6432], ["O", 0.9943, 0.4786, 0.964], ["O", 0.7686, 0.4527, 0.8315], ["O", 0.6193, 0.8256, 0.7911], ["O", 0.144, 0.8405, 0.9641], ["N", 0.5418, 0.4655, 0.8677], ["O", 0.6885, 0.607, 0.9191], ["N", 0.185, 0.3403, 0.6333], ["N", 0.9862, 0.3403, 0.9109], ["O", 0.939, 0.3652, 0.7748], ["Si", 0.1204, 0.8688, 0.8494], ["O", 0.6561, 0.2877, 0.6317], ["Si", 0.5511, 0.819, 0.8235], ["Si", 0.079, 0.6689, 0.6559], ["O", 0.5295, 0.0198, 0.9644], ["O", 0.9994, 0.8675, 0.9181], ["O", 0.9321, 0.621, 0.6738]]}, "definitions": "The barrier for holes is the channel's valence edge less the insulator's, and that for electrons is the insulator's conduction edge less the channel's. By our own rule, the glass's valence edge passes over one filled level for every 20 anions, which in oxides usually puts it 0.2 to 0.7 eV under the highest, and with nitrogen can put it further. Its conduction edge passes over up to as many empty levels that are spread over fewer than ten atoms.", "run_times": ["r²SCAN and HSE06 on the channel's crystal (8 atoms): 8 s on 16 vCPUs (Intel Xeon).", "melt, quench and vibrations of the glass with PET-MAD, 6 runs (120 atoms): 1,147 to 1,505 s each on 4 vCPUs (Intel Xeon).", "r²SCAN relaxation of the glass in the DFT code, 6 runs (120 atoms): 167 to 395 s each on 16 vCPUs (AMD EPYC).", "levels of the glass in the DFT code, once with HSE06 and twice with dielectric-dependent PBE0, 6 runs (120 atoms): 233 to 493 s each on 16 vCPUs (AMD EPYC, Intel Xeon).", "melt and quench of the insulator on the channel with PET-MAD, 10 runs (288 atoms): 742 to 2,166 s each on 16 vCPUs (AMD EPYC, Intel Xeon).", "r²SCAN relaxation of the stack in the DFT code, 10 runs (384 atoms): 125 to 421 s each on 16 vCPUs (AMD EPYC, Intel Xeon)."]}